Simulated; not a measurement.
{"formula": "Ag5AuF6", "space_group": "C2/m", "property": "Seebeck coefficient against doping and temperature", "of": {"carriers": "electrons"}, "method": {"name": "Boltzmann equation at a constant relaxation time, on HSE06's bands with spin–orbit coupling, as our own script fitted them to its levels and r²SCAN's", "program": "The DFT code and BoltzTraP2 26.3.1", "known_error": "In our tests on 16 doped crystals with gaps under 1 eV in r²SCAN, it missed 66 measured coefficients by 20 μV/K in the median, and nine in ten by under 70."}, "notes": ["BoltzTraP2 interpolated the bands from 422 k-points that symmetry leaves distinct, and misses further points near the edges by about 1 meV.", "Each mass is that of one parabolic band with as many electrons and the same conductivity or Seebeck coefficient.", "The values without an axis are for grains of all orientations side by side. In so low a symmetry the axes are the conductivity's principal ones, which are found anew at each doping and temperature.", "While one sign of carrier conducts, the coefficient depends on how the relaxation time changes with energy, and not on its length. The second set of values has scattering in proportion to the density of states, which in doped crystals missed measurements by more, nearly always falling short, and sometimes had the wrong sign.", "The highest power factor is sought among the dopings of 10¹⁷ to 10²¹ per cm³ that give the coefficient the carriers' own sign, and leave the Fermi level within 0.5 eV of the gap.", "Doping only moves the Fermi level in the static crystal's bands, which is crude at 10²¹ per cm³. Phonon drag and polarons are left out, and whether the crystal can be so doped or so heated isn't calculated.", "The remaining notes are on the crystal's structure and ground state.", "r²SCAN puts Cu's and Ag's filled d levels too high, so such a compound's gap is typically 1 to 2 eV too narrow, and can close."], "caution": "Some of these results are doubtful; see the notes after them.", "structure": {"cell": {"a": 6.181, "b": 10.077, "c": 5.788, "beta": 95.71}, "sites": [["Ag", "2a", 0, 0, 0], ["Ag", "4g", 0, 0.3627, 0], ["Ag", "4h", 0, 0.2139, 0.5], ["Au", "2d", 0, 0.5, 0.5], ["F", "4i", 0.2139, 0, 0.6352], ["F", "8j", 0.1969, 0.1761, 0.194]], "relaxed_in": "r²SCAN", "starting_structure": "a calculated one from the Alexandria database"}, "values": {"net_doping_per_cm3": [1e+18, 1e+19, 1e+20, 1e+21], "seebeck_coefficient_microvolt_per_K": {"300 K": [-517, -320, -140, -32], "600 K": [-604, -406, -214, -63], "900 K": [-653, -455, -260, -90]}, "seebeck_coefficient_with_scattering_by_density_of_states_microvolt_per_K": {"300 K": [-473, -279, -110, -20], "600 K": [-564, -366, -179, -41], "900 K": [-613, -416, -223, -62]}, "seebeck_coefficient_by_axis_microvolt_per_K": {"best conducting": {"300 K": [-516, -319, -139, -31], "600 K": [-602, -404, -213, -61], "900 K": [-651, -453, -258, -88]}, "second": {"300 K": [-515, -319, -137, -33], "600 K": [-602, -404, -213, -66], "900 K": [-653, -455, -260, -96]}, "third": {"300 K": [-525, -328, -145, -33], "600 K": [-611, -413, -220, -62], "900 K": [-658, -460, -264, -85]}}, "conductivity_over_relaxation_time_1e18_per_ohm_m_s": {"300 K": [0.027, 0.27, 2.7, 28], "600 K": [0.028, 0.28, 2.8, 28], "900 K": [0.028, 0.28, 2.8, 27]}, "conductivity_over_relaxation_time_by_axis_1e18_per_ohm_m_s": {"best conducting": {"300 K": [0.045, 0.45, 4.5, 45], "600 K": [0.045, 0.45, 4.5, 45], "900 K": [0.045, 0.45, 4.5, 44]}, "second": {"300 K": [0.024, 0.24, 2.4, 24], "600 K": [0.024, 0.24, 2.4, 24], "900 K": [0.024, 0.24, 2.4, 24]}, "third": {"300 K": [0.013, 0.13, 1.3, 16], "600 K": [0.014, 0.14, 1.4, 15], "900 K": [0.014, 0.14, 1.4, 15]}}, "undoped_seebeck_coefficient_microvolt_per_K": {"900 K": -362}, "undoped_seebeck_coefficient_with_scattering_by_density_of_states_microvolt_per_K": {"900 K": -915}, "undoped_seebeck_coefficient_by_axis_microvolt_per_K": {"best conducting": {"900 K": -489}, "second": {"900 K": -185}, "third": {"900 K": -325}}, "undoped_conductivity_over_relaxation_time_1e18_per_ohm_m_s": {"900 K": 0.00019}, "undoped_conductivity_over_relaxation_time_by_axis_1e18_per_ohm_m_s": {"best conducting": {"900 K": 0.00029}, "second": {"900 K": 0.00019}, "third": {"900 K": 0.00011}}, "undoped_carriers_of_each_sign_per_cm3": {"900 K": 4800000000000000.0}, "fermi_level_above_the_conduction_band_bottom_eV": {"300 K": [-0.09, -0.03, 0.06, 0.32], "600 K": [-0.23, -0.11, 0.02, 0.31], "900 K": [-0.4, -0.22, -0.02, 0.3]}, "conductivity_mass_in_electron_masses": {"300 K": [1.0, 1.0, 1.0, 1.0], "600 K": [1.0, 1.0, 1.0, 1.0], "900 K": [1.0, 1.0, 1.0, 1.0]}, "seebeck_mass_in_electron_masses": {"300 K": [1.2, 1.2, 1.2, 1.1], "600 K": [1.2, 1.2, 1.2, 1.1], "900 K": [1.1, 1.1, 1.1, 1.1]}, "highest_power_factor_over_relaxation_time_1e10_W_per_m_K2_s": {"300 K": 5.3, "600 K": 15, "900 K": 25}, "doping_at_that_power_factor_per_cm3": {"300 K": 1e+20, "600 K": 3e+20, "900 K": 4e+20}, "seebeck_coefficient_at_that_power_factor_microvolt_per_K": {"300 K": -132, "600 K": -136, "900 K": -145}, "gap_of_these_bands_eV": 1.76}, "ground_state": {"method": "r²SCAN", "program": "dft", "energy_above_hull_meV_per_atom": 44, "magnetic_order": "none"}, "notes_on_the_results": {"notes": ["The bands are r²SCAN's, corrected by a fit to HSE06's own levels at 52 k-points. Near the edges the fit misses a point that is left out of it by about 18 meV, on average.", "The bands have a gap of 1.76 eV, against a gap of 0.70 eV in r²SCAN with spin–orbit coupling.", "Within 0.3 eV of their bottom, the conduction bands have minima at Γ (one valley). Near the valence band's top the fit misses one of HSE06's own levels by 46 meV.", "The undoped values hang on the gap, and the coefficient above all on the assumption that electrons and holes have the same relaxation time. At 900 K they hold only for a perfect crystal, since a real one's defects can outnumber so few carriers. At 900 K the coefficient can be tens of μV/K off, since the sums count no state over 18 kT from the Fermi level. At 300 and 600 K the gap is too wide for the sums to give them."]}, "run_times": {"this_property": ["r²SCAN+SOC single point with band energies, 7 runs (12 atoms, 5×5×5 k-mesh): from 11 s (bands at 10 k-points) to 57 s (bands at 88 k-points) on 16 vCPUs, summing to 3.6 min.", "Gaussian-process model of a hybrid's correction to the bands, 4 runs: 1 to 3 s each on 4 vCPUs (AMD EPYC), summing to 8 s.", "HSE06+SOC single point with band energies, 4 runs (12 atoms, 3×3×3 k-mesh, light settings): from 58 s to 2.5 min (both of those: bands at 9 k-points) on 16 vCPUs, summing to 6.6 min.", "BoltzTraP2, band interpolation and Boltzmann transport (12 atoms, 7 bands, 422 irreducible k-points): 8 s on 4 vCPUs (AMD EPYC).", "BoltzTraP2, band interpolation and search for valleys (12 atoms, 7 bands, 422 irreducible k-points): 6 s on 4 vCPUs (AMD EPYC).", "Together these used 2.7 vCPU-hours."]}}